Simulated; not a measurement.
{"material": "Pd₂Si on ZnO(000-1)", "family": "contacts to zinc oxide and gallium oxide", "design": {"semiconductor": "ZnO", "face": "(000-1)", "contact": "Pd2Si"}, "name": "Pd₂Si on ZnO(000-1)", "semiconductor": "ZnO", "semiconductor_face": "(000-1)", "contact": "Pd2Si", "contact_structure": "Fe₂P type", "contact_space_group": "P-62m", "spin": "none, so any magnetic order is left out", "terminating_element": null, "segregated_element": null, "method": "Periodic cells of alternating semiconductor and contact, each with two interfaces and its own orientation of the contact, which takes the strain. The learned potential PET-MAD chose each cell's endings and arrangement. Our DFT code then relaxed all but the semiconductor's middle in r²SCAN (with that build's own PAW datasets, at 540 eV). That build's own runs of the bulk crystals set its energies and levels against tables of the crystals' lattices, energies of formation and HSE06 band edges. Those tables and the comparison with measurements were made beforehand, with older builds of our DFT code. A barrier joins r²SCAN's Fermi level to the bulk's HSE06 band edges through the electrostatic potential in that middle, with spin–orbit coupling in the valence edge. It is the named face's, and the interface energy is the mean of that face's and the opposite one's. The interface energy is against the bulk semiconductor and the strained contact, whose strain energy is the learned potential's, at the chemical potentials given, which are in the middle of any range that is left free, and against the pure element for any added atoms. That with no reservoir has each cell at the potentials that favour it least, of those that the two crystals allow. A relaxation has settled once its forces are under 0.12 eV/Å and the next step promises under 0.03 eV, or once they are under 0.35 eV/Å and two steps have gained under 0.03 eV.", "check_against_measurements": {"summary": "This method failed its comparison with measurements on such contacts. Against published electron barriers of 28 contacts on ZnO and β-Ga₂O₃, it was 0.57 eV off (root mean square), and 0.28 eV too low on average. The difference between two contacts was 0.75 eV off, which is worse than the 0.25 eV of predicting none, as it makes barriers vary with the metal far more than measured ones do. Compounds and interface energies are unchecked. That comparison came before the search was made to favour stoichiometric faces, and a rerun of most of its cases was still worse than predicting none. The calculated gaps of ZnO and β-Ga₂O₃ are only 2.50 and 4.19 eV, against a measured 3.35 (as quoted in Allen's thesis, University of Canterbury, 2008) and 4.88 (as quoted by Mock et al., Physical Review B 96, 245205, 2017), so hole barriers are probably too low. So these values are this method's, and aren't known to be a real contact's.", "properties": {}}, "notes": ["with one cell, the barrier is that of the arrangement found, and another search could give a different one", "on this polar face the barrier is rough, as the potential's slope in the semiconductor's middle is followed in a straight line to the face", "every interface is clean and at 0 K; the search lets the outer 3 to 4 Å of each crystal mix, which for a reactive metal can take up most or all of the contact, as that may be only 11 Å thick", "the search is short and can miss the lowest arrangement, and the barriers have no image lowering or band bending", "the k-mesh is shifted to leave out the zone's centre, so states at a band's very edge aren't sampled; a negative barrier means that the Fermi level lies in the band, and its size is rough", "VASP supplied the band edges' small steps from the k-mesh to the true extrema, and the spin–orbit shift", "in choosing the cells, any more or less O than a stoichiometric face has was priced at whichever end of the semiconductor's range of chemical potentials favours it least", "the search could add or remove outer atoms, so the element that meets the contact needn't be the one that usually ends this face"], "electron_barrier_eV": null, "hole_barrier_eV": null, "hse06_band_gap_eV": 2.5, "interface_energy_J_per_m2": 0.81, "interface_energy_with_no_reservoir_J_per_m2": 1.4, "values_are": "means over the cells", "cells_without_a_result": 0, "barrier_standard_error_eV": null, "barrier_standard_error_is": null, "chemical_potentials_against_the_elements_eV": {"Zn": -1.64, "O": -1.64, "Pd": -0.52, "Si": -1.04}, "cells": [{"contact_face": "(0001)", "contact_strains_percent": [0.1, 0.1], "area_angstrom2": 36.3, "formula": "O36Pd24Si13Zn35", "electron_barrier_eV": null, "hole_barrier_eV": null, "interface_energy_J_per_m2": 0.81, "rough_electron_barrier_at_the_opposite_face_eV": null, "k_mesh": [6, 6, 1], "largest_force_eV_per_angstrom": 0.111, "relaxation_settled": true, "thickest_mixed_layer_angstrom": 0.4, "contact_atoms": 37, "contact_atoms_over_3.6_angstrom_from_the_semiconductors": 27, "structure_from_the_learned_potential": {"lattice_angstrom": [[6.478, -0.0, 0.0], [3.239, 5.61, 0.0], [2.727, 0.699, 38.014]], "species": ["Pd", "Pd", "Pd", "Si", "Si", "Si", "Pd", "Pd", "Pd", "Zn", "Zn", "Zn", "Si", "O", "O", "O", "O", "Zn", "Zn", "Zn", "Zn", "O", "O", "O", "O", "Zn", "Zn", "Zn", "Zn", "O", "O", "O", "O", "Zn", "Zn", "Zn", "Zn", "O", "O", "O", "O", "Zn", "Zn", "Zn", "Zn", "O", "O", "O", "O", "Zn", "Zn", "Zn", "Zn", "O", "O", "O", "O", "Zn", "Zn", "Zn", "Zn", "O", "O", "O", "O", "Zn", "Zn", "Zn", "Zn", "O", "O", "O", "O", "Zn", "Zn", "Zn", "Zn", "O", "O", "O", "O", "Si", "Pd", "Pd", "Pd", "Si", "Si", "Pd", "Pd", "Pd", "Si", "Pd", "Pd", "Pd", "Pd", "Si", "Pd", "Pd", "Si", "Si", "Pd", "Pd", "Pd", "Pd", "Si", "Pd", "Pd", "Si"], "cartesian_positions_angstrom": [[5.682, 0.824, -14.846], [3.036, 3.072, -14.836], [5.779, 5.222, -14.822], [7.024, 3.064, -14.759], [3.774, 4.869, -13.35], [3.77, 1.2, -13.283], [1.374, 1.509, -13.111], [5.266, 3.022, -12.988], [7.891, 4.564, -12.887], [6.371, 5.575, -11.024], [6.398, 0.118, -11.031], [8.11, 2.834, -10.925], [4.879, 2.843, -10.671], [1.594, 0.922, -10.185], [3.467, 3.548, -10.096], [4.943, 1.265, -10.088], [6.2, 3.679, -10.029], [1.618, 0.931, -8.202], [3.255, 3.729, -8.085], [4.87, 0.966, -8.081], [6.459, 3.75, -8.033], [1.618, 2.802, -7.552], [3.242, 5.607, -7.55], [3.246, 0.028, -7.54], [4.855, 2.812, -7.441], [0.005, 0.002, -5.539], [1.62, 2.8, -5.538], [3.237, 0.013, -5.53], [4.856, 2.808, -5.464], [4.863, 0.928, -4.916], [6.489, 3.752, -4.922], [1.617, 0.938, -4.925], [3.226, 3.748, -4.918], [4.858, 0.935, -2.929], [6.478, 3.74, -2.929], [1.619, 0.935, -2.929], [3.239, 3.74, -2.929], [0.0, 0.0, -2.296], [1.619, 2.805, -2.296], [3.239, -0.0, -2.296], [4.858, 2.805, -2.296], [0.0, 0.0, -0.316], [1.619, 2.805, -0.316], [3.239, -0.0, -0.316], [4.858, 2.805, -0.316], [4.858, 0.935, 0.316], [6.478, 3.74, 0.316], [1.619, 0.935, 0.316], [3.239, 3.74, 0.316], [4.858, 0.935, 2.296], [6.478, 3.74, 2.296], [1.619, 0.935, 2.296], [3.239, 3.74, 2.296], [0.0, 0.0, 2.929], [1.619, 2.805, 2.929], [3.239, -0.0, 2.929], [4.858, 2.805, 2.929], [0.002, -0.002, 4.9], [1.614, 2.802, 4.9], [3.237, -0.004, 4.904], [4.857, 2.796, 4.9], [4.86, 0.929, 5.54], [6.472, 3.734, 5.54], [1.618, 0.935, 5.54], [3.237, 3.736, 5.533], [3.237, 3.731, 7.495], [1.629, 0.937, 7.509], [6.461, 3.736, 7.509], [4.86, 0.911, 7.509], [3.237, -0.008, 8.127], [4.84, 2.789, 8.152], [3.252, 5.592, 8.153], [8.096, 2.815, 8.153], [4.891, 2.712, 10.111], [8.012, 2.804, 10.112], [0.047, 0.056, 10.112], [6.473, 5.597, 10.119], [6.428, 3.74, 10.687], [1.65, 0.959, 10.69], [4.868, 0.874, 10.69], [3.239, 3.728, 10.89], [3.243, 3.726, 12.593], [1.976, 1.547, 12.809], [5.773, 3.722, 12.81], [5.218, 0.308, 12.812], [6.481, 5.598, 14.282], [6.483, 1.859, 14.282], [4.09, 5.188, 14.44], [4.085, 2.264, 14.448], [8.034, 3.731, 14.449], [3.245, 3.731, 16.204], [5.207, 0.343, 16.166], [1.95, 1.503, 16.166], [5.809, 3.727, 16.165], [8.008, 3.728, 17.925], [6.48, 5.596, 17.863], [4.101, 5.207, 17.944], [4.097, 2.242, 17.923], [6.483, 1.856, 17.872], [3.237, 3.711, 19.688], [5.189, 0.325, 19.676], [1.97, 1.524, 19.677], [5.8, 3.706, 19.679], [8.014, 3.73, 21.457], [6.485, 5.593, 21.354], [4.097, 5.203, 21.408], [4.095, 2.238, 21.466], [6.483, 1.859, 21.357]]}, "structure_relaxed_in_r2scan": {"lattice_angstrom": [[6.478, 0.0, 0.0], [3.239, 5.61, 0.0], [2.689, 0.697, 38.004]], "species": ["Pd", "Pd", "Pd", "Si", "Si", "Si", "Pd", "Pd", "Pd", "Zn", "Zn", "Zn", "Si", "O", "O", "O", "O", "Zn", "Zn", "Zn", "Zn", "O", "O", "O", "O", "Zn", "Zn", "Zn", "Zn", "O", "O", "O", "O", "Zn", "Zn", "Zn", "Zn", "O", "O", "O", "O", "Zn", "Zn", "Zn", "Zn", "O", "O", "O", "O", "Zn", "Zn", "Zn", "Zn", "O", "O", "O", "O", "Zn", "Zn", "Zn", "Zn", "O", "O", "O", "O", "Zn", "Zn", "Zn", "Zn", "O", "O", "O", "O", "Zn", "Zn", "Zn", "Zn", "O", "O", "O", "O", "Si", "Pd", "Pd", "Pd", "Si", "Si", "Pd", "Pd", "Pd", "Si", "Pd", "Pd", "Pd", "Pd", "Si", "Pd", "Pd", "Si", "Si", "Pd", "Pd", "Pd", "Pd", "Si", "Pd", "Pd", "Si"], "cartesian_positions_angstrom": [[5.664, 0.857, -14.876], [3.077, 3.131, -14.883], [5.84, 5.208, -14.822], [7.042, 3.078, -14.783], [3.795, 4.884, -13.402], [3.808, 1.223, -13.3], [1.425, 1.508, -13.202], [5.3, 3.034, -12.986], [7.92, 4.573, -12.898], [6.333, 5.516, -11.063], [6.346, 0.133, -11.082], [8.107, 2.813, -10.989], [4.87, 2.838, -10.666], [1.57, 0.906, -10.226], [3.443, 3.497, -10.087], [4.966, 1.272, -10.068], [6.166, 3.7, -10.011], [1.602, 0.927, -8.252], [3.243, 3.715, -8.104], [4.863, 0.966, -8.09], [6.444, 3.751, -8.039], [1.601, 2.791, -7.549], [3.237, 5.597, -7.549], [3.23, 0.035, -7.538], [4.843, 2.809, -7.419], [0.005, 0.0, -5.552], [1.617, 2.798, -5.549], [3.234, 0.017, -5.541], [4.854, 2.809, -5.458], [4.863, 0.923, -4.909], [6.489, 3.755, -4.914], [1.614, 0.937, -4.916], [3.22, 3.748, -4.909], [4.858, 0.935, -2.929], [6.478, 3.74, -2.929], [1.619, 0.935, -2.929], [3.239, 3.74, -2.929], [0.0, 0.0, -2.296], [1.619, 2.805, -2.296], [3.239, 0.0, -2.296], [4.858, 2.805, -2.296], [0.0, 0.0, -0.316], [1.619, 2.805, -0.316], [3.239, 0.0, -0.316], [4.858, 2.805, -0.316], [4.858, 0.935, 0.316], [6.478, 3.74, 0.316], [1.619, 0.935, 0.316], [3.239, 3.74, 0.316], [4.858, 0.935, 2.296], [6.478, 3.74, 2.296], [1.619, 0.935, 2.296], [3.239, 3.74, 2.296], [0.0, 0.0, 2.929], [1.619, 2.805, 2.929], [3.239, 0.0, 2.929], [4.858, 2.805, 2.929], [0.004, 0.002, 4.905], [1.616, 2.805, 4.903], [3.24, 0.0, 4.911], [4.86, 2.798, 4.905], [4.862, 0.931, 5.537], [6.474, 3.737, 5.531], [1.619, 0.938, 5.533], [3.238, 3.738, 5.521], [3.233, 3.734, 7.489], [1.623, 0.943, 7.511], [6.462, 3.741, 7.509], [4.86, 0.914, 7.519], [3.231, -0.003, 8.112], [4.84, 2.796, 8.133], [3.253, 5.59, 8.143], [8.095, 2.82, 8.147], [4.896, 2.735, 10.098], [8.008, 2.813, 10.116], [0.047, 0.052, 10.112], [6.462, 5.613, 10.112], [6.429, 3.757, 10.689], [1.638, 0.97, 10.694], [4.867, 0.89, 10.64], [3.239, 3.726, 10.876], [3.269, 3.674, 12.579], [2.03, 1.514, 12.848], [5.767, 3.623, 12.843], [5.194, 0.374, 12.807], [6.483, 5.592, 14.333], [6.481, 1.848, 14.351], [4.065, 5.165, 14.407], [4.084, 2.248, 14.538], [8.058, 3.753, 14.416], [3.228, 3.758, 16.214], [5.241, 0.307, 16.223], [1.836, 1.551, 16.159], [5.826, 3.843, 16.16], [7.996, 3.714, 17.956], [6.496, 5.601, 17.881], [4.127, 5.204, 17.97], [4.093, 2.25, 17.853], [6.475, 1.843, 17.896], [3.25, 3.701, 19.678], [5.189, 0.347, 19.662], [2.035, 1.516, 19.674], [5.773, 3.632, 19.686], [8.014, 3.729, 21.4], [6.495, 5.575, 21.327], [4.106, 5.21, 21.359], [4.096, 2.221, 21.503], [6.49, 1.843, 21.34]]}}], "notes_on_the_results": {"why_null": "Values of electron_barrier_eV, hole_barrier_eV, barrier_standard_error_eV, barrier_standard_error_is and rough_electron_barrier_at_the_opposite_face_eV that aren't known to be sound are left out.", "notes": ["the search could add or remove atoms at the chemical potentials given, as if from a reservoir, and the interface energy includes what that gained; had the two crystals been their only source, with pure elements left over, the same cells would give 1.40 J/m², or less if those elements reacted in turn"]}, "run_times": ["structure search with the learned potential PET-MAD (108 atoms): 310 s on 16 vCPUs (Intel Xeon).", "r²SCAN relaxation of a contact's cell in our DFT code (108 atoms): 89 s on 16 vCPUs (Intel Xeon).", "r²SCAN single point of a contact's cell in our DFT code (108 atoms): 165 s on 16 vCPUs (Intel Xeon).", "r²SCAN single point of the bulk semiconductor in our DFT code (4 atoms): 3 s on 16 vCPUs (AMD EPYC).", "r²SCAN single points of the bulk references in our DFT code, 5 runs (1 to 9 atoms): 3 to 27 s each on 8 vCPUs (AMD EPYC, Intel Xeon).", "r²SCAN single points of the bulk references in our DFT code (2 atoms): 5 s on 16 vCPUs (AMD EPYC)."]}